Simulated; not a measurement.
{"material": "amorphous B₀.₉Ti₀.₁O₁.₅₅ on monolayer MoS₂", "family": "amorphous insulators on monolayer channels", "design": {"channel": "MoS2", "host": "B", "guest": "Ti", "share": 0.1, "nitrogen": 0}, "what": "one cell of amorphous B₀.₉Ti₀.₁O₁.₅₅", "formula": "Ti5B46O79", "method": "Quenched from the melt with the learned potential PET-MAD, which also gave the vibrations, and relaxed with its cell in r²SCAN (our DFT code). The gap with vibrations is from one snapshot, so its difference from the gap at rest is noisy. A gap is at Γ. It passes over one filled level for every 20 anions, and up to as many empty ones that are spread over fewer than ten atoms. The optical permittivity is from r²SCAN in VASP.", "check_against_measurements": {"summary": "This method failed its check, against 20 barriers for holes by photoemission on MoS₂ and WS₂ of one or more layers. A change of insulator was 1.31 eV off (root mean square), where 0.5 was allowed and predicting no change gives 1.28. The values were 1.0 eV off, and the worst, one each of TiO₂ and ZnO, 2.5 eV. Three changes of channel on silica were 0.95 eV off, against 0.57. Six conduction edges by internal photoemission were from 0.4 eV too low to 1.4 eV too high. These figures are from before hydrogen was tethered to the anions in the melt. The channel's gap, which the barrier for electrons subtracts, is unchecked, as are the density, the permittivity and the bonds.", "properties": {}}, "caveats": ["By our own rule, a cell is partly crystallised if its cations' strongest Bragg peak is over half a perfect crystal's. Glassy ones have 0.15 to 0.4 of it, and some lie between.", "The hybrid's gaps of these glasses can miss those of real films by about 2 eV either way. Silica's is 9.9 eV against a measured 8.9 (Afanas'ev and Stesmans, 2000)."], "quench_ps": 14.7, "partly_crystallised": false, "density_g_cm3": 1.681, "optical_permittivity_zz": 2.164, "gap_ev": {"r2scan": 4.692, "hse06": 6.068, "dielectric_dependent_pbe0": 9.205, "dielectric_dependent_pbe0_with_vibrations": 8.64}, "cations": {"B": {"anions_around": 3.0, "median_bond_angstrom": 1.367}, "Ti": {"anions_around": 4.4, "median_bond_angstrom": 1.816}}, "largest_force_left_ev_angstrom": 0.052, "structure_from_learned_potential": {"lattice_angstrom": [[12.343, 0.0, 0.0], [0.0, 12.343, 0.0], [0.0, 0.0, 12.343]], "sites_fractional": [["B", 0.6174, 0.9968, 0.4643], ["B", 0.3189, 0.4053, 0.0445], ["B", 0.6203, 0.6012, 0.2059], ["O", 0.771, 0.3117, 0.1715], ["O", 0.5671, 0.3487, 0.6705], ["B", 0.1378, 0.1424, 0.9307], ["B", 0.0916, 0.6086, 0.487], ["B", 0.4175, 0.6369, 0.2086], ["O", 0.4762, 0.2518, 0.408], ["O", 0.6623, 0.9976, 0.5646], ["O", 0.1344, 0.5489, 0.5707], ["B", 0.4463, 0.043, 0.8002], ["O", 0.9045, 0.2559, 0.2954], ["O", 0.6307, 0.6131, 0.6137], ["O", 0.1177, 0.5828, 0.3826], ["O", 0.3977, 0.7077, 0.1249], ["O", 0.121, 0.9266, 0.9769], ["B", 0.472, 0.1443, 0.4333], ["B", 0.1797, 0.3194, 0.7283], ["O", 0.0288, 0.6978, 0.5027], ["B", 0.0175, 0.904, 0.2894], ["O", 0.4302, 0.4404, 0.7588], ["O", 0.5958, 0.7144, 0.8911], ["O", 0.1867, 0.4586, 0.252], ["O", 0.2206, 0.4293, 0.9994], ["B", 0.5506, 0.0385, 0.9639], ["O", 0.329, 0.5898, 0.2579], ["O", 0.9576, 0.8221, 0.0097], ["O", 0.2449, 0.0048, 0.1022], ["Ti", 0.7556, 0.6406, 0.6878], ["O", 0.3819, 0.9248, 0.3989], ["O", 0.5296, 0.3033, 0.8546], ["O", 0.069, 0.3976, 0.3898], ["B", 0.3898, 0.3167, 0.3856], ["O", 0.7734, 0.5451, 0.8009], ["O", 0.4538, 0.0419, 0.9119], ["B", 0.9382, 0.1924, 0.6121], ["O", 0.934, 0.1025, 0.6745], ["O", 0.1321, 0.189, 0.3175], ["B", 0.9545, 0.8863, 0.4676], ["B", 0.2146, 0.1109, 0.108], ["O", 0.7454, 0.0468, 0.0721], ["B", 0.2041, 0.9168, 0.0492], ["B", 0.2191, 0.4346, 0.8877], ["O", 0.7196, 0.7031, 0.0377], ["O", 0.6704, 0.957, 0.2196], ["O", 0.046, 0.139, 0.8707], ["B", 0.0839, 0.458, 0.6071], ["B", 0.548, 0.6149, 0.8808], ["B", 0.1264, 0.9616, 0.4377], ["O", 0.892, 0.8241, 0.5352], ["B", 0.3248, 0.0068, 0.4465], ["Ti", 0.9319, 0.063, 0.818], ["B", 0.9302, 0.7212, 0.5481], ["O", 0.3457, 0.4372, 0.1457], ["B", 0.4965, 0.3241, 0.9596], ["O", 0.5571, 0.0037, 0.0688], ["O", 0.6066, 0.5213, 0.8959], ["B", 0.6382, 0.2698, 0.6379], ["O", 0.0426, 0.94, 0.5073], ["O", 0.9737, 0.4559, 0.6019], ["O", 0.9848, 0.1944, 0.5108], ["O", 0.3165, 0.8379, 0.2413], ["Ti", 0.688, 0.3892, 0.0812], ["O", 0.858, 0.765, 0.1646], ["B", 0.2333, 0.2147, 0.2797], ["O", 0.6607, 0.1827, 0.7017], ["B", 0.8979, 0.3781, 0.5866], ["B", 0.5089, 0.3636, 0.764], ["O", 0.5693, 0.3104, 0.0409], ["B", 0.7421, 0.0781, 0.9653], ["B", 0.3996, 0.8791, 0.3003], ["O", 0.4414, 0.6086, 0.8546], ["O", 0.8936, 0.2875, 0.6512], ["O", 0.2558, 0.8192, 0.0599], ["O", 0.73, 0.3123, 0.358], ["O", 0.6433, 0.0721, 0.91], ["O", 0.6432, 0.5075, 0.153], ["O", 0.2207, 0.9972, 0.4801], ["O", 0.5018, 0.8749, 0.2571], ["B", 0.9407, 0.8226, 0.1186], ["O", 0.2971, 0.282, 0.3395], ["O", 0.1628, 0.359, 0.8315], ["O", 0.238, 0.1311, 0.883], ["O", 0.3947, 0.4246, 0.4128], ["O", 0.1435, 0.3708, 0.6391], ["Ti", 0.0217, 0.2586, 0.3823], ["B", 0.0207, 0.8904, 0.9478], ["O", 0.9329, 0.8849, 0.3584], ["O", 0.5834, 0.4818, 0.4674], ["B", 0.5635, 0.5625, 0.5461], ["B", 0.8025, 0.2941, 0.2761], ["B", 0.3241, 0.7896, 0.141], ["O", 0.3914, 0.3549, 0.9756], ["O", 0.7294, 0.849, 0.9128], ["O", 0.7567, 0.7758, 0.7383], ["B", 0.7626, 0.7171, 0.1402], ["B", 0.7571, 0.8626, 0.8056], ["O", 0.7003, 0.6773, 0.2231], ["O", 0.366, 0.0954, 0.7466], ["O", 0.5184, 0.6166, 0.2461], ["O", 0.1134, 0.9455, 0.3278], ["O", 0.8701, 0.6451, 0.6], ["O", 0.6302, 0.9095, 0.3987], ["O", 0.7625, 0.4337, 0.9595], ["O", 0.1383, 0.1556, 0.0411], ["O", 0.6807, 0.2739, 0.537], ["B", 0.1261, 0.4801, 0.3422], ["B", 0.2771, 0.1511, 0.7827], ["O", 0.8306, 0.1143, 0.9145], ["O", 0.5645, 0.0865, 0.4249], ["B", 0.4691, 0.485, 0.4641], ["O", 0.2678, 0.1736, 0.1837], ["O", 0.8282, 0.3935, 0.5016], ["B", 0.2848, 0.4965, 0.2196], ["O", 0.5237, 0.9914, 0.7401], ["B", 0.7179, 0.5009, 0.8852], ["B", 0.3833, 0.5211, 0.8179], ["B", 0.6826, 0.7541, 0.948], ["B", 0.5988, 0.9135, 0.2922], ["O", 0.9778, 0.9266, 0.8528], ["O", 0.3742, 0.1034, 0.4665], ["O", 0.4506, 0.5708, 0.5363], ["O", 0.235, 0.2254, 0.7123], ["O", 0.0116, 0.8805, 0.1818], ["B", 0.656, 0.0023, 0.1206], ["O", 0.7767, 0.9642, 0.7651], ["B", 0.7434, 0.3287, 0.4665], ["O", 0.2748, 0.5174, 0.838], ["Ti", 0.6579, 0.038, 0.7042]]}, "structure_after_r2scan": {"lattice_angstrom": [[12.126, -0.393, -0.348], [-0.393, 13.41, -0.125], [-0.348, -0.125, 12.173]], "sites_fractional": [["B", 0.6204, 0.0247, 0.4343], ["B", 0.3197, 0.4118, 0.055], ["B", 0.6053, 0.6346, 0.2119], ["O", 0.7825, 0.3715, 0.2014], ["O", 0.5596, 0.3386, 0.6812], ["B", 0.1458, 0.1311, 0.9356], ["B", 0.1053, 0.5824, 0.5086], ["B", 0.3955, 0.6414, 0.2172], ["O", 0.4858, 0.2522, 0.3652], ["O", 0.6456, 0.0337, 0.5439], ["O", 0.1412, 0.5263, 0.5947], ["B", 0.4225, 0.0325, 0.7719], ["O", 0.8939, 0.2633, 0.3012], ["O", 0.6628, 0.5971, 0.6126], ["O", 0.1233, 0.5533, 0.4032], ["O", 0.3655, 0.7069, 0.1371], ["O", 0.1149, 0.9244, 0.9741], ["B", 0.4908, 0.1561, 0.3988], ["B", 0.1781, 0.3013, 0.7339], ["O", 0.0583, 0.6712, 0.5213], ["B", 0.03, 0.8981, 0.295], ["O", 0.4259, 0.4278, 0.7598], ["O", 0.582, 0.7133, 0.8613], ["O", 0.1874, 0.4417, 0.27], ["O", 0.2197, 0.427, 0.0036], ["B", 0.5367, 0.0223, 0.9372], ["O", 0.3125, 0.5849, 0.2632], ["O", 0.9366, 0.8424, 0.0064], ["O", 0.2501, 0.993, 0.1083], ["Ti", 0.7775, 0.6531, 0.7009], ["O", 0.3994, 0.9505, 0.387], ["O", 0.5354, 0.3245, 0.8741], ["O", 0.0747, 0.3798, 0.4079], ["B", 0.3964, 0.3085, 0.3713], ["O", 0.7802, 0.5873, 0.8305], ["O", 0.4357, 0.0185, 0.884], ["B", 0.9441, 0.1825, 0.6078], ["O", 0.9357, 0.0965, 0.6653], ["O", 0.1193, 0.1881, 0.3041], ["B", 0.9962, 0.8562, 0.4788], ["B", 0.224, 0.0902, 0.1201], ["O", 0.7432, 0.041, 0.0457], ["B", 0.1991, 0.9126, 0.0515], ["B", 0.2186, 0.4173, 0.8903], ["O", 0.6904, 0.7367, 0.0279], ["O", 0.6746, 0.953, 0.1929], ["O", 0.0461, 0.1322, 0.8784], ["B", 0.0897, 0.4399, 0.6271], ["B", 0.54, 0.6164, 0.8639], ["B", 0.1525, 0.9615, 0.4428], ["O", 0.94, 0.7983, 0.5507], ["B", 0.3491, 0.0248, 0.4393], ["Ti", 0.93, 0.0631, 0.8103], ["B", 0.9693, 0.7039, 0.5722], ["O", 0.3435, 0.4388, 0.1615], ["B", 0.5025, 0.3523, 0.9763], ["O", 0.5507, 0.9905, 0.0424], ["O", 0.6046, 0.5416, 0.9001], ["B", 0.6211, 0.2625, 0.6466], ["O", 0.0857, 0.9166, 0.5169], ["O", 0.9772, 0.4362, 0.6306], ["O", 0.9887, 0.187, 0.507], ["O", 0.3112, 0.8376, 0.2521], ["Ti", 0.6955, 0.4398, 0.11], ["O", 0.8398, 0.7912, 0.1617], ["B", 0.2288, 0.2021, 0.2849], ["O", 0.6373, 0.1805, 0.7075], ["B", 0.9006, 0.3594, 0.6058], ["B", 0.5069, 0.3628, 0.7738], ["O", 0.5785, 0.3577, 0.0626], ["B", 0.7324, 0.0718, 0.9394], ["B", 0.4021, 0.8918, 0.2953], ["O", 0.4322, 0.5949, 0.832], ["O", 0.9067, 0.2678, 0.6537], ["O", 0.2398, 0.8203, 0.0656], ["O", 0.7241, 0.3082, 0.3704], ["O", 0.6277, 0.0614, 0.8842], ["O", 0.6464, 0.5491, 0.174], ["O", 0.2476, 0.0116, 0.4802], ["O", 0.4987, 0.8865, 0.2422], ["B", 0.9278, 0.84, 0.1172], ["O", 0.2908, 0.2746, 0.3445], ["O", 0.1711, 0.3323, 0.8418], ["O", 0.2409, 0.1247, 0.8812], ["O", 0.4092, 0.4064, 0.4094], ["O", 0.1492, 0.359, 0.649], ["Ti", 0.0209, 0.2521, 0.3816], ["B", 0.0066, 0.9003, 0.9449], ["O", 0.9643, 0.8511, 0.3685], ["O", 0.6049, 0.4668, 0.4687], ["B", 0.5895, 0.5441, 0.546], ["B", 0.8002, 0.3151, 0.2924], ["B", 0.3064, 0.7889, 0.1506], ["O", 0.3943, 0.3714, 0.9874], ["O", 0.7019, 0.8571, 0.8866], ["O", 0.7615, 0.7835, 0.7243], ["B", 0.7365, 0.7521, 0.1329], ["B", 0.738, 0.8675, 0.7812], ["O", 0.6706, 0.7216, 0.2155], ["O", 0.3406, 0.0857, 0.7269], ["O", 0.5019, 0.6295, 0.2509], ["O", 0.1226, 0.9557, 0.332], ["O", 0.908, 0.645, 0.6391], ["O", 0.6401, 0.9394, 0.3791], ["O", 0.7657, 0.4856, 0.9891], ["O", 0.1543, 0.1357, 0.0479], ["O", 0.6591, 0.2674, 0.5434], ["B", 0.1301, 0.4591, 0.3614], ["B", 0.2638, 0.1405, 0.7746], ["O", 0.8174, 0.1109, 0.8857], ["O", 0.5786, 0.1028, 0.3759], ["B", 0.4885, 0.4654, 0.4631], ["O", 0.2742, 0.1433, 0.209], ["O", 0.8186, 0.3785, 0.5303], ["B", 0.2794, 0.4896, 0.2328], ["O", 0.4973, 0.9948, 0.7049], ["B", 0.7196, 0.5392, 0.9069], ["B", 0.3765, 0.5042, 0.8087], ["B", 0.6604, 0.7683, 0.9261], ["B", 0.6026, 0.9254, 0.2715], ["O", 0.9613, 0.9372, 0.8497], ["O", 0.4034, 0.1165, 0.4552], ["O", 0.474, 0.5461, 0.5346], ["O", 0.2177, 0.2109, 0.71], ["O", 0.0099, 0.8886, 0.1838], ["B", 0.655, 0.9944, 0.0939], ["O", 0.748, 0.9602, 0.7375], ["B", 0.731, 0.3197, 0.4818], ["O", 0.2681, 0.4929, 0.8328], ["Ti", 0.637, 0.0453, 0.6897]]}, "run_times": ["r²SCAN and HSE06 on the channel in our DFT code, 2 runs (3 to 12 atoms): 8 to 30 s each on 16 vCPUs (AMD EPYC, Intel Xeon).", "melt, quench and vibrations of the glass with PET-MAD, 6 runs (130 atoms): 2,050 to 2,421 s each on 4 vCPUs (Intel Xeon).", "r²SCAN relaxation of the glass in our DFT code, 6 runs (130 atoms): 234 to 874 s each on 16 vCPUs (AMD EPYC).", "levels of the glass in our DFT code, once with HSE06 and twice with dielectric-dependent PBE0, 6 runs (130 atoms): 256 to 439 s each on 16 vCPUs (AMD EPYC).", "melt and quench of the film with PET-MAD, 16 runs (152 atoms): 2,511 to 3,055 s each on 4 vCPUs (AMD EPYC).", "relaxation of the sheet on the film with PET-MAD and D3, 16 runs (188 atoms): 616 to 870 s each on 4 vCPUs (AMD EPYC).", "r²SCAN+rVV10 relaxation of the stack in our DFT code, 16 runs (188 atoms): 75 to 127 s each on 16 vCPUs (AMD EPYC, Intel Xeon)."]}